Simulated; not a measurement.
{"formula": "SrFeF5", "space_group": "P2_1/c", "property": "dielectric response", "method": {"name": "r²SCAN+U (U = 2.5 eV on Fe) finite displacements for the vibrations and the Born charges, by forces and Berry phases, and HSE06 perturbation theory for the electronic permittivity, at 0 K, in its magnetic order", "program": "dft", "known_error": "In our tests of this method on magnetic insulators in which HSE06 gave a value, most of them with a U, the electronic permittivity was typically 5% from the measured one (12 crystals, whose mean errors reached 10%), and the static one typically 7% (15, many measured at room temperature, whose mean errors reached 21%)."}, "notes": ["Perturbation theory here doesn't take r²SCAN with spin, so the electronic permittivity is HSE06's, on the same structure.", "The indices and the reflectance, at normal incidence, hold well below the gap and above the vibrations, and the polarisability is by Clausius and Mossotti's relation. A single permittivity is a mean over directions, and the single index and the reflectance follow from the mean electronic permittivity. The principal indices are listed lowest first, and the birefringence is their spread.", "Tensors have x along a and y in the plane of a and b, and a Born tensor is that of the atom at its site's listed position, with a row for each direction of the field. An element's sites are numbered in the structure's order.", "The listed frequencies are harmonic, at Γ and transverse, with each degenerate set given once. Stability away from Γ wasn't calculated.", "The remaining notes are on the crystal's structure and ground state.", "In our tests on five chlorides and bromides, the gap in r²SCAN with a U was up to 1.5 eV too narrow. We have tested no fluoride, whose gap may be several eV too narrow.", "r²SCAN+U can choose the wrong magnetic order, or give one to a crystal that really has none."], "structure": {"cell": {"a": 7.048, "b": 7.271, "c": 14.697, "beta": 95.29}, "sites": [["Sr", "4e", 0.0003, 0.1526, 0.1381], ["Sr", "4e", 0.3095, 0.1555, 0.4134], ["Fe", "4e", 0.1893, 0.6829, 0.1247], ["Fe", "4e", 0.4933, 0.6186, 0.3384], ["F", "4e", 0.0036, 0.0117, 0.6081], ["F", "4e", 0.0288, 0.6912, 0.7062], ["F", "4e", 0.0412, 0.6755, 0.5338], ["F", "4e", 0.304, 0.0029, 0.9048], ["F", "4e", 0.3133, 0.1614, 0.2432], ["F", "4e", 0.3167, 0.197, 0.0685], ["F", "4e", 0.3167, 0.5526, 0.2291], ["F", "4e", 0.3428, 0.6687, 0.8499], ["F", "4e", 0.3493, 0.5782, 0.0405], ["F", "4e", 0.3927, 0.6348, 0.6464]], "relaxed_in": "r²SCAN+U (U = 2.5 eV on Fe)", "starting_structure": "a measured one from the Crystallography Open Database"}, "values": {"static_permittivity": 10.2, "electronic_permittivity": 2.36, "ionic_permittivity": 7.82, "refractive_index": 1.54, "principal_refractive_indices": [1.524, 1.527, 1.562], "birefringence": 0.038, "reflectance_below_the_gap": 0.045, "electronic_polarisability_Å3_per_formula_unit": 7.0, "static_permittivity_tensor": [[12.7, 0, 0.43], [0, 8.92, 0], [0.43, 0, 8.97]], "electronic_permittivity_tensor": [[2.44, 0, 0.02], [0, 2.33, 0], [0.02, 0, 2.33]], "born_charges_e": [{"site": "Sr1", "mean": 2.54, "tensor": [[2.75, 0.04, 0.04], [0.03, 2.47, -0.04], [-0.02, 0.08, 2.41]]}, {"site": "Sr2", "mean": 2.59, "tensor": [[2.5, 0.06, -0.06], [0.01, 2.63, 0.07], [-0.03, -0.05, 2.64]]}, {"site": "Fe1", "mean": 3.36, "tensor": [[3.56, -0.05, 0.15], [0.13, 3.2, 0.08], [0.13, -0.1, 3.32]]}, {"site": "Fe2", "mean": 3.28, "tensor": [[3.54, -0.15, 0.1], [-0.19, 3.18, -0.08], [0.16, 0.1, 3.11]]}, {"site": "F1", "mean": -1.22, "tensor": [[-1.36, 0.35, -0.1], [0.38, -1.55, 0.02], [-0.13, 0.04, -0.74]]}, {"site": "F2", "mean": -1.16, "tensor": [[-1.17, -0.21, 0.3], [-0.17, -1.09, 0.04], [0.3, 0.03, -1.22]]}, {"site": "F3", "mean": -1.19, "tensor": [[-1.04, -0.2, -0.31], [-0.17, -1.02, -0.26], [-0.3, -0.31, -1.52]]}, {"site": "F4", "mean": -1.17, "tensor": [[-1.42, 0.14, 0.18], [0.12, -1.22, -0.21], [0.25, -0.26, -0.88]]}, {"site": "F5", "mean": -1.15, "tensor": [[-1.38, 0.08, 0.27], [0.09, -0.71, -0.1], [0.28, -0.08, -1.35]]}, {"site": "F6", "mean": -1.17, "tensor": [[-1.25, 0.12, -0.26], [0.15, -0.84, 0.32], [-0.34, 0.32, -1.42]]}, {"site": "F7", "mean": -1.18, "tensor": [[-1.06, 0.08, -0.59], [0.11, -0.83, 0.24], [-0.58, 0.16, -1.66]]}, {"site": "F8", "mean": -1.13, "tensor": [[-1.12, -0.34, 0.09], [-0.41, -1.53, 0.19], [0.06, 0.17, -0.75]]}, {"site": "F9", "mean": -1.19, "tensor": [[-1.3, 0.17, 0.28], [0.21, -1.0, -0.42], [0.33, -0.39, -1.27]]}, {"site": "F10", "mean": -1.2, "tensor": [[-1.25, 0.61, -0.11], [0.61, -1.7, 0.19], [-0.1, 0.14, -0.66]]}], "infrared_active_frequencies_cm-1": [45, 46, 55, 60, 71, 74, 91, 97, 99, 106, 111, 111, 116, 116, 124, 128, 129, 142, 142, 148, 150, 153, 155, 157, 162, 168, 169, 177, 177, 181, 183, 183, 196, 200, 205, 208, 209, 215, 218, 228, 235, 235, 238, 241, 262, 272, 274, 276, 277, 288, 290, 300, 305, 305, 309, 318, 326, 334, 344, 348, 353, 382, 389, 401, 414, 433, 447, 456, 463, 468, 473, 477, 490, 493, 505, 523, 532, 556, 557, 561, 572], "permittivity_that_each_adds": [0.2, 0.04, 1.16, 0.02, 0.31, 0.33, 0.16, 0.0, 0.8, 0.15, 0.0, 0.02, 0.15, 0.23, 0.23, 0.14, 0.01, 0.34, 0.23, 0.13, 0.06, 0.04, 0.26, 0.0, 0.11, 0.03, 0.1, 0.0, 0.03, 0.02, 0.03, 0.0, 0.16, 0.12, 0.06, 0.18, 0.08, 0.01, 0.01, 0.12, 0.0, 0.06, 0.24, 0.01, 0.0, 0.01, 0.02, 0.03, 0.02, 0.04, 0.01, 0.04, 0.21, 0.02, 0.0, 0.02, 0.01, 0.03, 0.05, 0.01, 0.01, 0.03, 0.01, 0.0, 0.0, 0.01, 0.09, 0.09, 0.11, 0.1, 0.17, 0.13, 0.0, 0.12, 0.0, 0.01, 0.02, 0.0, 0.01, 0.01, 0.0], "other_optical_frequencies_cm-1": [42, 46, 62, 65, 67, 72, 81, 87, 89, 94, 96, 101, 103, 105, 108, 114, 116, 117, 132, 134, 140, 141, 145, 148, 148, 154, 163, 163, 164, 165, 181, 181, 185, 187, 187, 192, 198, 199, 214, 214, 215, 221, 233, 236, 239, 251, 256, 264, 268, 277, 279, 283, 290, 296, 297, 307, 307, 313, 314, 328, 332, 343, 346, 349, 389, 392, 409, 411, 432, 448, 460, 467, 471, 473, 494, 501, 508, 520, 523, 556, 559, 562, 567, 575], "highest_polar_longitudinal_frequency_cm-1": 607}, "ground_state": {"method": "r²SCAN+U", "program": "dft", "energy_above_hull_meV_per_atom": 0, "magnetic_order": "antiferromagnetic"}, "notes_on_the_results": {"notes": ["Of the 7.82 that the ions add to the mean permittivity, 1.16 comes from the vibration at 55 cm⁻¹ (kinetic energy 46% F, 44% Sr and 10% Fe) and 0.80 from that at 99 cm⁻¹ (65% F and 30% Sr). The lowest vibration that adds 0.1 or more is at 45 cm⁻¹ (43% Sr, 37% F and 20% Fe), and adds 0.20. The polar vibrations' mean frequency, weighted by what each adds and taken over inverse squares, is 94 cm⁻¹.", "The lowest optical vibration's kinetic energy is 44% F, 33% Sr and 23% Fe, and the highest one's 92% F.", "The structure's symmetry forbids piezoelectricity.", "For comparison, the crystal was relaxed again and calculated wholly in PBEsol, with a U of 3.5 eV on Fe. Its volume there is 0.2% smaller. Its gap on the k-mesh is then 3.15 eV. That gives a mean electronic permittivity of 2.68 and a static one of 11.8, with the lowest vibration at 39 cm⁻¹. That relaxation, and any run in PBEsol with phonons or Berry phases, count in this record's times, but not in its values."]}, "run_times": {"this_property": ["r²SCAN+U finite-difference Γ-point phonons with their ground state (56 atoms, 18 k-points, spin-polarised): 98 min on 16 vCPUs (Intel Xeon).", "r²SCAN+U single point with Berry-phase polarisation, 85 runs (56 atoms, 32 k-points, spin-polarised): 49 s to 2.8 min each on 16 vCPUs, summing to 2.4 h.", "HSE06 single point (56 atoms, 4 k-points, spin-polarised): 74 s on 16 vCPUs (AMD EPYC).", "HSE06 DFPT permittivity and Born charges with their ground state (56 atoms, 4 k-points, further k-points of its own for the field's response, spin-polarised): 16 min on 32 vCPUs (Intel Xeon).", "PBEsol+U single point, 2 runs (56 atoms, spin-polarised): 33 s (18 k-points) and 1.9 min (60 k-points) on 16 vCPUs (Intel Xeon).", "PBEsol+U relaxation (56 atoms, 18 k-points, spin-polarised, 5 steps): 98 s on 16 vCPUs (Intel Xeon).", "PBEsol+U single point with band energies, 2 runs (56 atoms, 60 k-points, spin-polarised): 87 s (bands at 27 k-points) and 4.5 min (bands at 60 k-points) on 16 vCPUs.", "PBEsol+U DFPT Γ-point phonons, permittivity and Born charges with their ground state (56 atoms, 18 k-points, further k-points of its own for the field's response, spin-polarised): 33 min on 16 vCPUs (Intel Xeon).", "Together these used 85 vCPU-hours."]}}